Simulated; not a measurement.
{"formula": "Y2MnPt3Si4", "space_group": "P-4m2", "property": "relaxed structure and formation energy", "method": {"name": "r²SCAN", "program": "dft", "known_error": "On magnetic metals in our tests, it missed measured formation enthalpies by 0.08 eV per atom and volumes by 2% on average. Its competing phases and elements may have used any of our builds. Put on one zero, their energies agreed within 0.13 meV per atom in nine of ten, but about one magnetic run in fifty ended in another state."}, "notes": ["A learned potential took the relaxation's first steps, and DFT finished it. No distortion of lower symmetry was looked for, except any that an order of spins or orbitals brings, so the crystal may be unstable against one.", "The values with spin–orbit coupling rest on a further run, with no atom moved and the spins started along c. All the others leave it out.", "The hull is built from a list of measured and predicted phases of these elements, in the same method. Most of those were relaxed by a learned potential and then loosely by DFT, which in a few left the potential's cell as it was.", "In our tests the cohesive energies of 22 transition metals missed by 0.4 eV per atom on average, and a compound carries its elements' errors in proportion.", "The states at the Fermi level are averaged over about 0.1 eV.", "A label such as Pt1 counts that element's sites, in the structure's order.", "The formation energy is relative to hcp Y (ferromagnetic in r²SCAN, unlike the real metal; the moments lower that metal by about 40 meV per Y atom), antiferromagnetic δ-Mn (lower in r²SCAN than its usual form), fcc Pt and diamond Si.", "Our list of phases has no other structure of this formula, so none was compared.", "r²SCAN can give a metal moments that are too large, or that the real one lacks, and can choose the wrong order."], "caution": "Some of these results are doubtful; see the notes after them.", "values": {"formation_energy_eV_per_atom": -1.076, "energy_above_hull_meV_per_atom": 0, "cohesive_energy_eV_per_atom": 5.79, "band_gap_eV": 0.0, "states_at_fermi_level_per_eV_per_atom": 0.26, "unenhanced_sommerfeld_coefficient_mJ_per_K2_per_mol_of_atoms": 0.61, "density_g_per_cm3": 9.05, "volume_Å3_per_atom": 17.07, "magnetic_order": "antiferromagnetic", "kind_of_order_is_decided_in_this_method": true, "net_moment_μB_per_formula_unit": 0.0, "formation_energy_with_spin_orbit_eV_per_atom": -1.071, "band_gap_with_spin_orbit_eV": 0.0, "states_at_fermi_level_with_spin_orbit_per_eV_per_atom": 0.27, "dimensions_of_bonding": 3, "is_polar": false, "nearest_neighbours_Å": {"Pt–Si": 2.4, "Mn–Si": 2.5, "Y–Si": 3.09}, "neighbours": {"Y": "8 Si (4 at 3.09 and 4 at 3.28 Å), 6 Pt (4 at 3.15 and 2 at 3.29 Å) and 2 Mn at 3.29 Å", "Mn": "4 Si at 2.50 Å, 4 Pt at 2.88 Å and 4 Y at 3.29 Å", "Pt1": "4 Si at 2.50 Å, 4 Mn at 2.88 Å and 4 Y at 3.29 Å", "Pt2": "5 Si (1 at 2.40 and 4 at 2.41 Å) and 4 Y at 3.15 Å", "Si1 and Si2": "4 Pt at 2.41 Å, 4 Si at 2.88 Å and 4 Y at 3.28 Å", "Si3": "3 Pt (1 at 2.40 and 2 at 2.50 Å), 2 Mn at 2.50 Å and 4 Y at 3.09 Å"}, "shortest_distances_of_other_pairs_Å": {"Pt–Pt": 3.88}, "lowest_mixture_of_other_formulas": [{"formula": "YPt2Si2", "space_group": "P4/nmm", "share_of_atoms": 0.6, "formation_energy_eV_per_atom": -1.167, "structure_is_from": "the Materials Project"}, {"formula": "Mn5Si3", "space_group": "P6_3/mcm", "share_of_atoms": 0.16, "formation_energy_eV_per_atom": -0.378, "structure_is_from": "the Materials Project"}, {"formula": "Y2PtSi3", "space_group": "P6/mmm", "share_of_atoms": 0.12, "formation_energy_eV_per_atom": -1.089, "structure_is_by_analogy": true}, {"formula": "YPtSi", "space_group": "Pmmn", "share_of_atoms": 0.12, "formation_energy_eV_per_atom": -1.292, "structure_is_by_analogy": true}], "energy_above_that_mixture_meV_per_atom": -29}, "structure": {"cell": {"a": 4.068, "c": 10.315}, "sites": [["Y", "2g", 0, 0.5, 0.2502], ["Mn", "1a", 0, 0, 0], ["Pt", "1b", 0.5, 0.5, 0], ["Pt", "2g", 0, 0.5, 0.6261], ["Si", "1c", 0.5, 0.5, 0.5], ["Si", "1d", 0, 0, 0.5], ["Si", "2g", 0, 0.5, 0.8591]], "relaxed_in": "r²SCAN", "before_relaxation": {"source": "a calculated one from the Alexandria database", "space_group": "P-4m2", "cell": {"a": 4.112, "c": 10.157}, "sites": [["Y", "2g", 0, 0.5, 0.2492], ["Mn", "1a", 0, 0, 0], ["Pt", "1b", 0.5, 0.5, 0], ["Pt", "2g", 0, 0.5, 0.6267], ["Si", "1c", 0.5, 0.5, 0.5], ["Si", "1d", 0, 0, 0.5], ["Si", "2g", 0, 0.5, 0.8652]]}}, "notes_on_the_results": {"notes": ["In its magnetic order, a distortion shifts atoms by up to 0.01 Å, which is averaged out in the structure that is given.", "Its electrons could fill whole bands, but these overlap the next by at least 1.66 eV."]}, "run_times": {"relaxation_and_ground_state": ["The learned potential PET-OMat, first guess at the structure, which DFT may not use (10 atoms): 11 s on 4 vCPUs (AMD EPYC).", "r²SCAN single point, 3 runs (10 atoms, spin-polarised): from 13 s (64 k-points) to 27 s (392 k-points, light settings) on 4 vCPUs (AMD EPYC), summing to 60 s.", "r²SCAN single point, 9 runs (spin-polarised): from 14 s (20 atoms, 128 k-points, light settings) to 74 s (40 atoms, 98 k-points, light settings) on 16 vCPUs, summing to 3.8 min.", "r²SCAN relaxation, 3 runs (spin-polarised): from 20 s (10 atoms, 256 k-points, 6 steps) to 64 s (20 atoms, 280 k-points, 4 steps) on 16 vCPUs (AMD EPYC), summing to 2.2 min.", "r²SCAN single point with band energies (20 atoms, 280 k-points, bands at 130 k-points, spin-polarised): 2.2 min on 16 vCPUs (AMD EPYC).", "r²SCAN single point with density of states (20 atoms, 60 k-points, 480-point k-mesh for the density of states, spin-polarised): 50 s on 16 vCPUs (AMD EPYC).", "r²SCAN+SOC single point with density of states (20 atoms, 60 k-points, 480-point k-mesh for the density of states): 90 s on 16 vCPUs (AMD EPYC).", "Together these used 2.9 vCPU-hours."]}}